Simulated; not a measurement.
{"formula": "HgCoPuO6", "space_group": "P-31c", "property": "effective masses", "method": {"name": "r²SCAN+U without spin–orbit coupling or phonons, as the bare bands' conductivity masses, averaged over each edge's carriers at 300 K", "program": "The DFT code and BoltzTraP2 26.3.1", "known_error": "We have no test on magnets or on bands as narrow as its electrons', whose masses depend strongly on the functional and the U, and whose real carriers often hop as small polarons."}, "notes": ["A carrier's mass is the harmonic mean over directions.", "The distance to the next band is the least at one k-point, among the states within 0.1 eV of the edge.", "The moments are held in their order, which a real crystal may have lost at 300 K. Another order, even of nearly the same energy, can halve or double a heavy mass.", "These masses can depend strongly on the U, and with the same U two codes differed by a quarter in one of our tests. Real carriers in such a crystal may hop as small polarons, which are left out.", "In reality an actinide's 5f bands are much changed by spin–orbit coupling and by correlation, which are left out, so the figures for any edge that is made of them are only a rough guide.", "The remaining notes are on the crystal's structure and ground state.", "A partly filled 5f shell has several states in r²SCAN, and a calculation can end in one that is up to 0.1 eV per atom above the lowest, with another gap and another ranking of the magnetic orders.", "r²SCAN puts the filled 5f levels of plutonium too high and the empty ones too low, so the real gap may be much wider than r²SCAN's, as it was by 1.5 to 2 eV in our tests of three dioxides.", "The ground state's two gaps alone don't show whether spin–orbit coupling has inverted the bands.", "With spin–orbit coupling a gap in r²SCAN+U is usually too narrow, unless the bands are inverted, so it needn't be nearer the real one than the gap without.", "r²SCAN+U can choose the wrong magnetic order, or give one to a crystal that really has none."], "caution": "Some of these results are doubtful; see the notes after them.", "values": {"electron_mass_mₑ": 6.0, "electron_masses_by_direction_mₑ": {"in the ab plane": 5.4, "along c": 7.4}, "electron_density_of_states_mass_mₑ": 5.2, "effective_density_of_conduction_states_at_300_K_per_cm3": 3e+20, "conduction_bottom_at": "Γ", "distance_to_the_next_conduction_band_of_its_spin_eV": 0.09, "hole_mass_mₑ": 1.9, "hole_masses_by_direction_mₑ": {"in the ab plane": 2.4, "along c": 1.4}, "hole_density_of_states_mass_mₑ": 3.3, "effective_density_of_valence_states_at_300_K_per_cm3": 1.5e+20, "valence_top_at": "Γ", "distance_to_the_next_valence_band_of_its_spin_eV": 0.0}, "structure": {"cell": {"a": 5.119, "c": 10.027}, "sites": [["Hg", "2b", 0, 0, 0], ["Co", "2c", "1/3", "2/3", 0.25], ["Pu", "2d", "2/3", "1/3", 0.25], ["O", "12i", 0.0142, 0.3677, 0.1434]], "relaxed_in": "r²SCAN+U (U = 2.3 eV on Co)", "starting_structure": "a calculated one from the Alexandria database"}, "ground_state": {"method": "r²SCAN+U", "program": "dft", "energy_above_hull_meV_per_atom": 102, "magnetic_order": "antiferromagnetic", "kind_of_order_is_decided_in_this_method": false}, "notes_on_the_results": {"notes": ["Two bands of one spin meet at the valence top, to within 5 meV.", "The gap of these bands, 0.90 eV, is well under HSE06's, 2.01, so their edges may be other states than the real ones, or have other shapes.", "The remaining notes are on the crystal's structure and ground state.", "The ground state's moments on plutonium are the spins alone, without the orbital moments that spin–orbit coupling brings. The real moments on plutonium, and their order, may be quite different, or they may vanish.", "The magnetic order is undecided, since the lowest states are too close to rank with confidence.", "The gap depends on the order: in r²SCAN+U and on the same k-points, another state, with a net moment of 1.0 μB per formula unit, has a gap that is 0.07 eV narrower."]}, "run_times": {"this_property": ["r²SCAN+U single point with band energies, 7 runs (18 atoms, 256 k-points, spin-polarised): from 76 s (bands at 1 k-point) to 3.0 min (bands at 216 k-points) on 16 vCPUs, summing to 15 min.", "BoltzTraP2, band interpolation and Boltzmann transport (18 atoms, 20 bands, 435 irreducible k-points): 31 s on 4 vCPUs (Intel Xeon).", "Together these used 4.0 vCPU-hours."]}}